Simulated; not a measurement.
{"formula": "CsK2InBr4", "space_group": "P2/m", "property": "effective masses", "method": {"name": "r²SCAN+rVV10 without spin–orbit coupling or phonons, as the bare bands' conductivity masses, averaged over each edge's carriers at 300 K", "program": "The DFT code and BoltzTraP2 26.3.1", "known_error": "We have no test on bands as narrow as its holes', whose masses depend strongly on the functional, and whose real carriers often hop as small polarons, while in our tests the electrons' masses of 12 semiconductors were 8% off HSE06's."}, "notes": ["A carrier's mass is the harmonic mean over directions.", "The distance to the next band is the least at one k-point, among the states within 0.1 eV of the edge.", "Spin–orbit coupling on its heavy atoms can change the masses markedly.", "Coordinates of k are in the reciprocal axes of the conventional cell.", "The remaining notes are on the crystal's structure and ground state.", "The gap of a halide in r²SCAN+rVV10 is typically 25 to 35% too narrow, by our tests."], "values": {"electron_mass_mₑ": 0.69, "electron_masses_by_direction_mₑ": {"along b": 0.5, "at 5° from c": 0.68, "at 5° from the normal to the bc plane": 1.2}, "electron_density_of_states_mass_mₑ": 0.7, "effective_density_of_conduction_states_at_300_K_per_cm3": 1.5e+19, "conduction_bottom_at": "zone-boundary point k = (0.5, 0, 0)", "distance_to_the_next_conduction_band_eV": 0.83, "hole_mass_mₑ": 3.4, "hole_masses_by_direction_mₑ": {"at 7° from the normal to the ab plane": 1.6, "along b": 6.2, "at 7° from a": 10}, "hole_density_of_states_mass_mₑ": 5.9, "effective_density_of_valence_states_at_300_K_per_cm3": 3.6e+20, "valence_top_at": "zone-boundary point k = (0, 0, 0.5)", "distance_to_the_next_valence_band_eV": 1.03}, "structure": {"cell": {"a": 8.16, "b": 4.717, "c": 8.346, "beta": 109.01}, "sites": [["Cs", "1a", 0, 0, 0], ["K", "1f", 0, 0.5, 0.5], ["K", "1g", 0.5, 0, 0.5], ["In", "1e", 0.5, 0.5, 0], ["Br", "2m", 0.2577, 0, 0.7377], ["Br", "2n", 0.2697, 0.5, 0.2711]], "relaxed_in": "r²SCAN+rVV10", "starting_structure": "a calculated one from the Alexandria database"}, "ground_state": {"method": "r²SCAN+rVV10", "program": "dft", "energy_above_hull_meV_per_atom": 53, "magnetic_order": "none"}, "run_times": {"this_property": ["r²SCAN+rVV10 single point with band energies, 2 runs (8 atoms, 32 k-points): 14 s (bands at 35 k-points) and 15 s (bands at 52 k-points) on 4 vCPUs (Intel Xeon).", "r²SCAN+rVV10 single point with band energies, 4 runs (8 atoms, 32 k-points): from 15 s (bands at 284 k-points) to 24 s (bands at 320 k-points) on 16 vCPUs (Intel Xeon), summing to 76 s.", "BoltzTraP2, band interpolation and Boltzmann transport (8 atoms, 2 bands, 593 irreducible k-points): 11 s on 4 vCPUs (AMD EPYC).", "Together these used 23 vCPU-minutes."]}}